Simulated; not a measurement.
{"formula": "RbCoTiSe3", "space_group": "P2_1/m", "property": "magnetic ordering temperature, exchange couplings and magnons", "method": {"name": "r²SCAN linear response, with a classical Monte Carlo", "program": "The DFT code and UppASD 6.0.2"}, "notes": ["These values belong to the calculated collinear order, which may well not be the real one, and another order would have others.", "The spins are turned slightly, with all the electrons free to relax, and the energy is mapped on E = −Σ J e·e over pairs of unit vectors, so a positive J favours parallel spins.", "The model leaves out anisotropy, which can hold a collinear order against a small gain.", "The Curie–Weiss temperature is much rougher than an ordering temperature, and can have the wrong sign where couplings compete.", "A coupling's neighbours are the number of such pairs that an atom of its first site has, on average.", "With the same couplings, quantum spins S would have mean-field and Curie–Weiss temperatures (S + 1)/S times as large as these classical ones.", "The remaining notes are on the crystal's structure and ground state.", "A non-collinear magnetic order, of which none was calculated, may be lower.", "r²SCAN's large moments can open a gap in a chalcogenide or pnictide of Fe, Co or Ni that is really a metal, as FeSe is, though a real gap may also be over twice as wide.", "r²SCAN can choose the wrong magnetic order, or give one to a crystal that really has none.", "r²SCAN puts the magnetic metals Cr, Fe and Co too low in energy beside many of their compounds, so this crystal's energy above the hull may be too high."], "caution": "Some of these results are doubtful; see the notes after them.", "values": {"neel_temperature_K": null, "mean_field_temperature_K": null, "curie_weiss_temperature_K": -242, "model_keeps_the_order": false, "magnon_bandwidth_meV": null, "mean_spins_with_what_they_induce_μB": {"Co": 1.77}, "chief_couplings": [{"pair": "Co–Co", "distance_Å": 2.72, "neighbours": 2, "spins": "opposed", "J_meV": -23.8}, {"pair": "Co–Co", "distance_Å": 3.75, "neighbours": 2, "spins": "parallel", "J_meV": -9.7}, {"pair": "Co–Co", "distance_Å": 5.96, "neighbours": 2, "spins": "opposed", "J_meV": 1.8}, {"pair": "Co–Co", "distance_Å": 8.57, "neighbours": 2, "spins": "opposed", "J_meV": -0.07}, {"pair": "Co–Co", "distance_Å": 9.88, "neighbours": 2, "spins": "opposed", "J_meV": 0.34}]}, "structure": {"cell": {"a": 8.902, "b": 3.745, "c": 9.779, "beta": 115.22}, "sites": [["Rb", "2e", 0.239, 0.25, 0.2552], ["Co", "2e", 0.0791, 0.25, 0.608], ["Ti", "2e", 0.6917, 0.25, 0.1635], ["Se", "2e", 0.1218, 0.25, 0.864], ["Se", "2e", 0.5246, 0.25, 0.8643], ["Se", "2e", 0.7779, 0.25, 0.4457]], "relaxed_in": "r²SCAN", "starting_structure": "a calculated one from the Alexandria database"}, "ground_state": {"method": "r²SCAN", "program": "dft", "energy_above_hull_meV_per_atom": 2, "magnetic_order": "antiferromagnetic"}, "notes_on_the_results": {"notes": ["In this calculation it is an insulator, with a gap of 0.37 eV. That is judged on a k-mesh, between whose points so narrow a gap may close. The moment on Ti (0.20 μB) counts as induced, and not as a spin. Induced moments are by Hirshfeld's partitioning.", "All of one atom's couplings add up to: Co +25.3 meV. In such a sum each counts as positive where it favours this order. The model fades them out between 7 and 14 Å, and each sum is of the faded ones, though the chief couplings are given whole. In the model, parallel spins lie 44 meV per spin above this order, with the structure held.", "Cooled in UppASD, the model ends in a spiral or canted state, 6.0 meV per spin below this order. That gain is 32.2% of the cooled state's energy. In that state the Co–Co pairs at 2.72 Å that are opposed in this order have a mean cosine of −0.54, and the Co–Co pairs at 3.75 Å that are parallel in this order have a mean cosine of −0.43.", "In a classical Monte Carlo (UppASD) the cooled state orders at 16 K, against 144 K in mean field. Since that state isn't the collinear order that was calculated, neither of its temperatures is given as a value. Couplings from small turns may not hold so far from the calculated order, so they suggest only that turning some spins would lower it. Its couplings of over a twentieth of the strongest join the spins only into chains. The Monte Carlo's figure then rests on what little holds the order together, and on the shape of the sample that was simulated, so it isn't given as a value. Whether and where the real crystal orders would also depend on quantum fluctuations and on the anisotropy, which is left out.", "The response is on a k-mesh of 120 points, with a smearing of 0.05 eV.", "The remaining notes are on the crystal's structure and ground state.", "Against the structure on which the magnetic orders were first compared, the lowest one's relaxation strains the crystal by up to 1.2% and shifts atoms by up to 0.12 Å."]}, "run_times": {"this_property": ["r²SCAN single point (12 atoms, 63 k-points, spin-polarised, light settings): 37 s on 4 vCPUs (Intel Xeon).", "r²SCAN single point with exchange couplings (12 atoms, 120 k-points, spin-polarised): 20 min on 16 vCPUs (Intel Xeon).", "UppASD, classical Heisenberg Monte Carlo temperature scan with the model's ground state (2 spins and 76 couplings per cell, supercells of some thousands of spins): 3.6 min on 2 vCPUs (AMD EPYC).", "Together these used 5.5 vCPU-hours."]}}